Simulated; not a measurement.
{"material": "amorphous SiO₂/largely crystalline HfO₂ with an oxide layer of 75% Nd and 25% Mo", "family": "dipole layers between amorphous silica and largely crystalline hafnia", "design": {"dopant": "Nd", "codopant": "Mo", "share": 25}, "added_cations_1e14_per_cm2": {"Mo": 1.81, "Nd": 5.44}, "method": "Learned potentials made this structure. NEP89 quenched the two films, and PET-MAD relaxed them, and then, with every mass set to 25 u, melted the middle of the stack at 5000 K, held it at 3200 K for 4.5 ps, cooled it to 1400 K in 9 ps and then to 100 K, and relaxed it. r²SCAN in our DFT code at 500 eV (PAW, Γ point, dipole correction) then relaxed it for up to 12 steps, towards 0.12 eV/Å. Atoms tagged 0 stayed where the potentials put them, and those tagged 2 moved as one body. The undoped stacks' and crystalline oxides' values were calculated beforehand in our DFT code, with the same PAW files. A threshold shift is the vacuum step of a blank, which is the same stack with a layer of HfO₂, less this stack's. The learned potential is poor for open 4f shells, so it melted La in place of Nd, and only the DFT relaxation tells the two apart. There Nd is trivalent, with its 4f electrons held in the core, so their levels are left out of the gap.", "check_against_measurements": "This method missed its check: for six elements, differences between mean shifts were 0.32 V off, where 0.25 was allowed and predicting no change gives 0.44. That supports a large change's direction, and not its size. The other quantities are unchecked. No measured shift was compared for Mo. No measured shift was compared for Nd.", "limits": "There is no silicon channel, gate metal or fixed charge, and the layer was put at the interface by hand. The potentials have no explicit long-range electrostatics. PET-MAD's energies favour large dipoles more than r²SCAN's do, so it probably exaggerates differences between layers. The slab's free faces can set its gap. The melt's height is fixed by an assumed volume for each oxide, which the added thickness mostly repeats.", "note": "This is one small glass. Its step scatters from glass to glass by 0.6 to 1.2 V, depending on the layer, so only the mean of many is a prediction. A state's shares are as our DFT code divides it among the atoms, and another division would give other shares.", "caution": "Some of these results are doubtful; see the notes after them.", "zero_of_the_shifts": "The blank only adds HfO₂ to HfO₂, which should shift nothing, yet its vacuum step lies 0.26 ± 0.05 V from that of the stack with no layer, for an unknown cause. So the zero of these shifts is unsure by about that much, and those from the blank were mostly more negative than the measured ones.", "threshold_shift_of_all_cells_V": {"mean": -0.444, "standard_error": 0.076, "cells": 126, "mean_from_the_stack_with_no_layer": -0.181}, "r2SCAN": {"vacuum_step_hafnia_less_silica_eV": -0.775, "slab_gap_eV": 2.243, "highest_filled_state_shares": {"O": 0.96, "Si": 0.0, "Hf": 0.04, "Nd": 0.0, "Mo": 0.0}, "lowest_empty_state_shares": {"O": 0.37, "Si": 0.0, "Hf": 0.04, "Nd": 0.01, "Mo": 0.58}, "threshold_shift_V": -0.769, "largest_force_left_eV_per_angstrom": 0.082, "dopants": {"Mo": {"effective_coordination_number": 3.99, "oxygen_bond_angstrom": 1.79, "share_of_its_oxygens_on_Si": 0.0, "share_of_its_oxygens_on_Hf": 0.5}, "Nd": {"effective_coordination_number": 5.67, "oxygen_bond_angstrom": 2.396, "share_of_its_oxygens_on_Si": 0.47, "share_of_its_oxygens_on_Hf": 0.53}}, "Si_O_Si_bridges": 43, "oxygens_on_one_Si": 11, "O_O_bonds": 0}, "structure_from_the_learned_potentials": {"cell_angstrom": [10.5, 10.5, 30.0], "elements": "O Si Si Si O O O Si O O O O O O O Si O O Si Si O O Si O O Si O O Si O Si O Si O Si O O O Si O O O O O Si Si O O O Si O O O O Si O O Si O O O O O Si O Si O Si Si Si O O O O O Hf O Hf O O Hf Hf Hf Hf Hf O O O Hf O O O O Hf O Hf O O O O O O O O O O O O O Hf O Hf Hf O Hf Hf O O O O Hf Hf O O O Hf O O Hf O Hf Hf Hf O O O Hf O O O O Hf O O O Nd O Nd O Mo Mo O Nd O O O Nd O O O O O Nd O O Nd O", "tags": "11101010011010101100010010001110100001111110111101101010100001010011101011112111111121212122222122121222122212212221111121112221112222112212212111111111111111111111111", "positions_angstrom": [[7.738, 0.213, 10.909], [6.856, 9.372, 10.718], [2.829, 6.161, 11.275], [6.634, 8.382, 7.684], [4.499, 0.833, 13.18], [3.826, 2.789, 8.999], [5.934, 2.678, 15.297], [9.465, 2.589, 8.452], [0.504, 2.255, 7.988], [5.923, 6.992, 13.452], [1.879, 6.503, 10.015], [0.215, 10.23, 7.945], [7.595, 8.101, 11.418], [9.564, 5.928, 6.264], [5.456, 9.346, 11.552], [0.152, 10.073, 6.31], [2.222, 4.956, 12.218], [5.531, 3.436, 11.01], [8.408, 1.641, 6.015], [4.251, 2.934, 7.459], [5.741, 6.997, 7.686], [2.862, 9.995, 11.483], [5.97, 5.375, 7.607], [7.142, 5.053, 6.543], [6.868, 5.548, 11.531], [5.689, 0.572, 6.277], [8.088, 7.968, 7.141], [10.138, 7.206, 8.575], [2.807, 3.534, 12.762], [1.113, 9.493, 12.999], [5.746, 4.963, 10.516], [8.391, 1.663, 7.65], [4.321, 2.465, 10.466], [6.766, 9.087, 9.126], [2.854, 0.858, 6.323], [1.548, 0.157, 5.65], [4.211, 0.313, 5.607], [1.31, 0.757, 10.126], [0.381, 7.212, 10.043], [4.756, 4.942, 16.728], [4.335, 5.79, 10.708], [4.157, 3.888, 13.638], [0.553, 6.971, 13.655], [4.683, 4.481, 7.16], [1.184, 10.069, 11.309], [1.736, 8.085, 13.475], [3.052, 2.719, 11.4], [9.222, 2.262, 10.041], [3.076, 2.492, 6.398], [3.194, 4.391, 16.926], [10.126, 6.334, 11.227], [6.43, 4.784, 9.042], [0.621, 8.725, 10.54], [9.149, 4.119, 8.055], [7.139, 6.942, 12.434], [2.651, 0.53, 7.933], [2.834, 7.365, 12.402], [9.586, 7.378, 7.041], [9.504, 0.503, 5.616], [8.792, 3.213, 5.616], [6.974, 1.133, 5.426], [4.837, 0.975, 10.549], [6.045, 9.573, 6.771], [4.344, 0.019, 11.782], [5.433, 1.809, 7.313], [8.686, 4.574, 6.561], [9.952, 4.546, 13.488], [8.922, 1.25, 11.294], [9.987, 6.036, 12.848], [1.196, 0.878, 8.567], [10.234, 0.42, 11.808], [10.424, 8.464, 6.144], [4.845, 5.007, 20.319], [6.918, 7.921, 18.905], [1.365, 2.667, 20.973], [6.699, 9.222, 20.439], [10.137, 1.226, 22.759], [3.078, 3.793, 20.439], [4.902, 7.888, 20.806], [8.58, 2.045, 12.68], [4.125, 2.045, 14.766], [6.642, 4.066, 20.436], [10.183, 3.865, 20.422], [4.886, 1.266, 19.391], [6.637, 5.005, 24.147], [7.185, 9.631, 16.375], [4.888, 8.957, 24.512], [4.912, 2.58, 20.974], [4.888, 7.589, 23.041], [9.7, 9.729, 15.262], [3.132, 3.754, 22.561], [6.637, 6.473, 22.753], [10.14, 3.754, 22.564], [10.136, 5.003, 24.15], [3.135, 1.225, 22.756], [6.749, 3.679, 16.929], [4.884, 3.708, 24.512], [1.389, 8.954, 24.513], [2.885, 7.749, 18.826], [10.136, 6.473, 22.757], [1.522, 9.364, 16.972], [1.389, 3.707, 24.524], [1.386, 0.896, 24.574], [8.387, 0.9, 24.573], [1.393, 10.238, 20.028], [8.383, 6.152, 24.571], [6.644, 3.752, 22.564], [4.888, 0.898, 24.566], [8.176, 2.392, 17.211], [4.887, 2.339, 23.04], [6.644, 9.002, 22.558], [8.245, 1.445, 19.009], [1.386, 7.588, 23.038], [1.386, 6.15, 24.571], [8.387, 7.59, 23.039], [10.175, 9.262, 20.485], [10.227, 5.266, 18.613], [2.097, 2.487, 13.771], [8.256, 2.617, 20.783], [1.459, 7.81, 20.96], [10.137, 10.25, 24.144], [3.128, 9.095, 20.411], [8.533, 10.396, 20.531], [1.412, 5.125, 20.665], [3.138, 6.474, 22.757], [6.639, 10.254, 24.143], [10.139, 9.003, 22.557], [6.581, 0.189, 18.966], [1.331, 6.519, 19.283], [9.416, 10.332, 18.079], [1.386, 2.341, 23.048], [8.389, 2.343, 23.046], [3.136, 10.25, 24.143], [8.392, 3.708, 24.522], [8.854, 7.444, 16.985], [7.047, 5.186, 18.457], [3.136, 5.002, 24.148], [6.64, 1.224, 22.753], [3.191, 2.303, 19.074], [4.888, 6.15, 24.574], [8.39, 8.957, 24.514], [8.507, 6.621, 19.136], [3.136, 9.002, 22.556], [4.758, 10.362, 20.76], [10.111, 2.434, 19.021], [7.464, 3.866, 13.514], [2.627, 8.208, 14.801], [1.315, 1.278, 18.064], [3.232, 2.824, 16.501], [3.242, 9.314, 16.741], [8.788, 9.218, 16.697], [10.249, 7.794, 19.105], [5.008, 6.628, 18.632], [3.58, 0.227, 15.718], [8.44, 5.154, 20.587], [2.742, 4.868, 18.462], [10.272, 4.477, 16.142], [6.305, 2.736, 18.864], [7.929, 4.587, 15.601], [0.336, 2.34, 16.066], [3.719, 10.186, 18.336], [4.397, 7.921, 16.564], [4.123, 6.372, 14.676], [8.461, 6.507, 13.257], [2.204, 5.226, 15.945], [0.076, 1.138, 14.154], [8.405, 7.845, 20.908]]}, "structure_after_r2SCAN": {"cell_angstrom": [10.5, 10.5, 30.0], "elements": "O Si Si Si O O O Si O O O O O O O Si O O Si Si O O Si O O Si O O Si O Si O Si O Si O O O Si O O O O O Si Si O O O Si O O O O Si O O Si O O O O O Si O Si O Si Si Si O O O O O Hf O Hf O O Hf Hf Hf Hf Hf O O O Hf O O O O Hf O Hf O O O O O O O O O O O O O Hf O Hf Hf O Hf Hf O O O O Hf Hf O O O Hf O O Hf O Hf Hf Hf O O O Hf O O O O Hf O O O Nd O Nd O Mo Mo O Nd O O O Nd O O O O O Nd O O Nd O", "tags": "11101010011010101100010010001110100001111110111101101010100001010011101011112111111121212122222122121222122212212221111121112221112222112212212111111111111111111111111", "positions_angstrom": [[7.747, 0.163, 10.936], [6.896, 9.308, 10.717], [2.808, 6.041, 11.194], [6.634, 8.382, 7.684], [4.438, 0.724, 12.999], [3.826, 2.789, 8.999], [6.0, 2.66, 14.932], [9.465, 2.589, 8.452], [0.504, 2.255, 7.988], [5.942, 6.92, 13.424], [1.894, 6.45, 9.929], [0.215, 10.23, 7.945], [7.625, 8.017, 11.39], [9.564, 5.928, 6.264], [5.48, 9.245, 11.497], [0.152, 10.073, 6.31], [2.104, 4.833, 12.052], [5.588, 3.325, 10.983], [8.408, 1.641, 6.015], [4.251, 2.934, 7.459], [5.741, 6.997, 7.686], [2.905, 9.807, 11.242], [5.97, 5.375, 7.607], [7.142, 5.053, 6.543], [6.868, 5.452, 11.535], [5.689, 0.572, 6.277], [8.088, 7.968, 7.141], [10.138, 7.206, 8.575], [2.717, 3.449, 12.666], [1.292, 9.499, 12.947], [5.748, 4.868, 10.516], [8.391, 1.663, 7.65], [4.361, 2.376, 10.431], [6.766, 9.087, 9.126], [2.854, 0.858, 6.323], [1.548, 0.157, 5.65], [4.211, 0.313, 5.607], [1.324, 0.751, 10.123], [0.4, 7.15, 10.011], [4.756, 4.809, 16.477], [4.324, 5.659, 10.681], [4.043, 3.875, 13.539], [0.547, 6.995, 13.547], [4.683, 4.481, 7.16], [1.228, 9.997, 11.235], [1.794, 8.021, 13.382], [3.087, 2.616, 11.346], [9.233, 2.216, 10.038], [3.076, 2.492, 6.398], [3.218, 4.215, 16.692], [10.134, 6.253, 11.162], [6.43, 4.784, 9.042], [0.628, 8.649, 10.527], [9.149, 4.119, 8.055], [7.153, 6.867, 12.414], [2.651, 0.53, 7.933], [2.856, 7.219, 12.345], [9.586, 7.378, 7.041], [9.504, 0.503, 5.616], [8.792, 3.213, 5.616], [6.974, 1.133, 5.426], [4.854, 0.874, 10.414], [6.045, 9.573, 6.771], [4.34, -0.11, 11.619], [5.433, 1.809, 7.313], [8.686, 4.574, 6.561], [10.039, 4.502, 13.419], [8.969, 1.169, 11.28], [10.023, 5.99, 12.786], [1.196, 0.878, 8.567], [10.248, 0.278, 11.746], [10.424, 8.464, 6.144], [4.854, 4.785, 20.044], [6.9, 7.689, 18.628], [1.372, 2.428, 20.667], [6.698, 8.998, 20.152], [10.143, 0.992, 22.466], [3.089, 3.577, 20.161], [4.89, 7.654, 20.496], [8.704, 1.956, 12.688], [4.173, 1.964, 14.551], [6.653, 3.846, 20.152], [10.186, 3.635, 20.137], [4.903, 1.046, 19.142], [6.643, 4.771, 23.855], [7.171, 9.414, 16.066], [4.895, 8.723, 24.219], [4.935, 2.363, 20.694], [4.895, 7.355, 22.749], [9.687, 9.482, 14.97], [3.139, 3.521, 22.269], [6.643, 6.239, 22.46], [10.147, 3.52, 22.272], [10.143, 4.77, 23.858], [3.141, 0.991, 22.464], [6.792, 3.479, 16.675], [4.89, 3.474, 24.22], [1.396, 8.72, 24.221], [2.881, 7.526, 18.521], [10.142, 6.239, 22.464], [1.612, 9.451, 16.63], [1.395, 3.473, 24.232], [1.392, 0.662, 24.281], [8.393, 0.666, 24.28], [1.383, 9.996, 19.743], [8.39, 5.918, 24.278], [6.65, 3.518, 22.272], [4.894, 0.664, 24.273], [8.13, 2.093, 16.895], [4.894, 2.105, 22.748], [6.651, 8.768, 22.266], [8.252, 1.21, 18.718], [1.392, 7.354, 22.746], [1.392, 5.916, 24.279], [8.394, 7.357, 22.747], [10.171, 9.014, 20.199], [10.252, 5.026, 18.286], [2.048, 2.35, 13.64], [8.249, 2.384, 20.501], [1.472, 7.579, 20.668], [10.143, 10.017, 23.852], [3.138, 8.869, 20.121], [8.539, 10.162, 20.245], [1.401, 4.898, 20.386], [3.145, 6.24, 22.464], [6.646, 10.02, 23.851], [10.145, 8.769, 22.265], [6.58, -0.036, 18.7], [1.344, 6.295, 19.001], [9.4, 10.081, 17.791], [1.392, 2.107, 22.755], [8.395, 2.109, 22.753], [3.142, 10.016, 23.851], [8.398, 3.474, 24.23], [8.832, 7.217, 16.719], [7.022, 4.978, 18.196], [3.142, 4.769, 23.856], [6.647, 0.991, 22.461], [3.208, 2.084, 18.812], [4.895, 5.916, 24.282], [8.397, 8.723, 24.222], [8.499, 6.403, 18.828], [3.142, 8.768, 22.264], [4.774, 10.139, 20.514], [10.09, 2.212, 18.739], [7.619, 3.825, 13.381], [2.693, 8.089, 14.704], [1.343, 1.056, 17.901], [3.304, 2.643, 16.29], [3.349, 9.188, 16.485], [8.768, 8.988, 16.408], [10.259, 7.553, 18.813], [5.009, 6.41, 18.402], [3.934, 0.053, 15.538], [8.465, 4.928, 20.284], [2.774, 4.659, 18.225], [10.368, 4.241, 15.966], [6.314, 2.523, 18.579], [8.062, 4.419, 15.48], [0.398, 2.09, 15.952], [3.744, 9.975, 18.138], [4.473, 7.743, 16.396], [4.136, 6.25, 14.571], [8.481, 6.397, 13.208], [2.191, 5.036, 15.737], [0.096, 0.913, 14.069], [8.416, 7.613, 20.611]]}, "notes_on_the_results": {"known_limit": "Where our DFT code holds a lanthanide's 4f shell in the core, it uses pslibrary's PAW files with an added f projector. That projector was set by agreement with VASP, so a repeat in VASP isn't wholly independent. "}, "run_times": ["melt and quench of 2 cells with the learned potential PET-MAD, 64 runs (167 atoms): 3,159 to 6,174 s each on 4 vCPUs (AMD EPYC).", "r²SCAN relaxation in our DFT code, 128 runs (167 atoms): 173 to 892 s each on 16 vCPUs (AMD EPYC, Intel Xeon).", "HSE06 single point in our DFT code, 4 runs (167 atoms): 528 to 905 s each on 16 vCPUs (AMD EPYC)."]}